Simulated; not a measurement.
{"formula": "BaAg2SnSeS3", "space_group": "P1", "property": "piezoelectric response", "method": {"name": "r²SCAN+rVV10, from the Berry phases and stresses of strained cells, the Born charges and the vibrations at Γ, at 0 K, with the response to a field in r²SCAN", "program": "dft", "known_error": "In our tests of r²SCAN on three crystals like wurtzite, d₃₃ was 2 to 20% from the measured one, and a soft crystal's coefficients, or those whose electrons' and atoms' parts largely cancel, can be much further off."}, "notes": ["The coefficients are the independent ones of one domain, in Voigt's notation, with x along a and y in the plane of a and b. e is for a held strain, and d for a free crystal. Both change sign in the inverted crystal.", "The values leave out spin–orbit coupling.", "The remaining notes are on the crystal's structure and ground state.", "r²SCAN+rVV10 puts Cu's and Ag's filled d levels too high, so such a compound's gap is typically 0.6 to 1.1 eV too narrow, and can close."], "values": {"largest_longitudinal_e_C_per_m2": 0.23, "largest_longitudinal_d_pC_per_N": 5.8, "largest_shear_d_pC_per_N": 11.2, "size_of_hydrostatic_d_pC_per_N": 2.1, "largest_longitudinal_g_mV_m_per_N": 55.5, "largest_thickness_coupling_k2_percent": 0.9, "largest_shear_thickness_coupling_k2_percent": 1.4, "largest_clamped_film_e31f_C_per_m2": 0.26, "largest_harvesting_figure_GPa": 0.68, "e_C_per_m2": {"e11": 0.22, "e12": -0.01, "e13": 0.01, "e14": 0.0, "e15": 0.01, "e16": -0.04, "e21": -0.01, "e22": 0.18, "e23": -0.04, "e24": 0.05, "e25": 0.03, "e26": -0.07, "e31": 0.09, "e32": -0.04, "e33": -0.04, "e34": -0.03, "e35": -0.09, "e36": 0.08}, "d_pC_per_N": {"d11": 5.4, "d12": -2.6, "d13": -1.0, "d14": -0.4, "d15": 1.8, "d16": -1.3, "d21": -1.8, "d22": 4.9, "d23": -2.0, "d24": 2.2, "d25": 2.3, "d26": -3.4, "d31": 2.6, "d32": -1.1, "d33": -1.4, "d34": -0.7, "d35": -7.1, "d36": 6.0}}, "structure": {"cell": {"a": 6.4, "b": 6.44, "c": 6.487, "alpha": 115.2, "beta": 111.86, "gamma": 101.19}, "sites": [["Ag", "1a", 0, 0, 0], ["Ag", "1a", 0.3861, 0.356, 1.0005], ["Ba", "1a", 0.7019, 0.1931, 0.512], ["Sn", "1a", 0.1956, 0.6853, 0.4907], ["Se", "1a", 0.2312, 0.7214, 0.9069], ["S", "1a", 0.1741, 0.0612, 0.5101], ["S", "1a", 0.5612, 0.6531, 0.4849], ["S", "1a", 0.8306, 0.3162, 0.105]], "relaxed_in": "r²SCAN+rVV10", "starting_structure": "a calculated one from the Open Quantum Materials Database"}, "ground_state": {"method": "r²SCAN+rVV10", "program": "dft", "energy_above_hull_meV_per_atom": 4, "magnetic_order": "none"}, "notes_on_the_results": {"notes": ["Elastic constants, with the atoms free and no field: C₁₁ = 62.6, C₁₂ = 31.5, C₁₃ = 32.6, C₂₂ = 57.7, C₂₃ = 32.2, C₃₃ = 78.3, C₄₄ = 17.4, C₅₅ = 16.1 and C₆₆ = 19.1 GPa, among others.", "The longitudinal e is largest in size along (x, y, z) = (1.00, −0.06, 0.08), at +0.23 C/m². Of that, −0.30 comes from the electrons with the atoms held, and +0.53 from the atoms' shifts.", "A plate's most nearly longitudinal thickness vibration has a coupling k² of up to 0.9%, with the plate's normal along (x, y, z) = (0.99, 0.06, 0.16). Along it, the static permittivity with the cell held is 11.4, and the stiffness against stretching is 57 GPa. A shear thickness vibration's k² is up to 1.4%, with the normal along (x, y, z) = (−0.79, 0.61, −0.06). Its motion is along (x, y, z) = (0.63, 0.78, 0.04), with an e of 0.15 C/m² in size and a stiffness at zero field of 14.3 GPa. The static permittivity along that normal is 12.7.", "In a film that its substrate holds in the plane, the transverse coefficient e₃₁,f, which is the charge on its faces for a stretch in the plane, is up to 0.26 C/m² in size, with the film's normal along (x, y, z) = (−0.54, −0.60, 0.59). With that normal, e₃₁,f is −0.26 C/m² for a stretch along (x, y, z) = (−0.70, 0.71, 0.08), against −0.13 for one across that. Of the −0.26, +0.25 comes from the electrons with the atoms held, and −0.51 from the atoms' shifts. The harvesting figure e₃₁,f²/ε is up to 0.68 GPa, with the normal along (x, y, z) = (−0.58, −0.63, 0.53), where the film's relative permittivity is 11.4.", "In size, the largest longitudinal d is 5.8 pC/N, along (x, y, z) = (0.99, −0.07, 0.11). The largest voltage coefficient g of a plate with electrodes on its faces, which is d over the free crystal's permittivity, both along its normal, is 55.5 mV m/N, along (x, y, z) = (1.00, −0.04, 0.09). The largest shear coefficient of any cut is 11.2 pC/N in size, with the field along (x, y, z) = (0.45, −0.44, 0.78), and the shear in the plane normal to the field. The hydrostatic coefficient, which is the polarisation that an equal pressure on all sides gives, is 2.1 pC/N in size."]}, "run_times": {"this_property": ["r²SCAN+rVV10 finite-difference Γ-point phonons with their ground state (8 atoms, 5×5×5 k-mesh): 3.0 min on 16 vCPUs (AMD EPYC).", "r²SCAN DFPT permittivity and Born charges with their ground state (8 atoms, 5×5×5 k-mesh, further k-points of its own for the field's response): 62 s on 16 vCPUs (AMD EPYC).", "r²SCAN+rVV10 single point with Berry-phase polarisation, 13 runs (8 atoms, 5×5×5 k-mesh): 24 to 28 s each on 4 vCPUs (AMD EPYC), summing to 5.7 min.", "Together these used 87 vCPU-minutes."]}}